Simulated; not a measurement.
{"fragment": "AlH3(N(CH3)3)", "formula": "AlC3H12N", "covered_by": "N(CH3)2*, 4 in the cell, or 3.4 a nm²", "face": "Al₃Sc(111)", "about": "Part of a network of reactions for the thermal atomic layer deposition of Al3Sc on itself. The slab was cut from the crystal at rev-vdW-DF2's lattice (a = 4.094 Å), and is 7.3 Å thick, with its lowest 50% of atoms held and Al and Sc outermost. In rev-vdW-DF2 it had the lowest surface energy of 9 endings of 5 low-index faces that aren't polar, each in its smallest cell, at chemical potentials midway between those of the film's equilibria with its two neighbouring solids. In rev-vdW-DF2's tests of this slab with Cl, CO and an adatom, a finer k-mesh than the energies' moved an energy of adsorption by up to 0.03 eV (2.3%), a wider cell (where the site was the same) by 0.04 eV (2.8%), and more held layers by 0.11 eV (7.6%), where the percentages are of those energies' mean size.", "method": "Plane-wave PAW DFT in our DFT code. rev-vdW-DF2 made the structures and vibrations, from starts that learned potentials proposed, and r²SCAN+rVV10, optB88-vdW and RPBE are single points on those structures. optB88-vdW is close kin to rev-vdW-DF2, so their agreement shows little. RPBE has no dispersion, so it binds large fragments too weakly, to the slab and to each other. A star marks what is adsorbed. Energies are electronic, with no zero-point energy unless they say so. PET-MAD ran with D3 dispersion. The slab is Al48Sc16, with its lowest 32 atoms held, in a cell of 1.16 nm² by 30 Å, with a dipole correction. Its k-mesh is 2×2 shifted for structures and 3×3 shifted for energies, which are extrapolated from a Gaussian smearing of 0.2 eV. Each energy had a search for lower electronic states. rev-vdW-DF2's also tested for a magnet, and the other methods have spin only where it found one. In a bond or a structure the slab's atoms are marked (s) and the layer's (l), and z is from the slab's highest atom under the layer alone. Atoms count as bonded within 1.22 times the sum of their covalent radii plus 0.1 Å, and hollows of different stacking aren't told apart. Wavenumbers are with the slab held still, so by the reduced mass the stretch of a bond to one of its atoms is too low, by up to about half where that atom is much the lighter. The layer is held still too, so the stretch of a heavy atom's bond to one of its light atoms can be several times too low. The layer's copies are spectators, and whatever the equation names is added to them. Every structure has that same count, which stay whole on the slab but are arranged anew, and its energy is taken against the layer alone, as its own search arranged it, which needn't be the lowest way. What is added can squeeze the spectators into the rest of a small cell, which can cost more than on a wide face at this coverage. Only a metal atom that is added, bare or in a complex, may bond to spectators, and not if one of its ligands is their like. Any other bond to one counts as another species, and so as another step. Whether such a layer would form, or last at a process's temperature, isn't tested here.", "the_layer_alone_in_rev-vdW-DF2": {"copies_by_their_bonds": {"N to 1 Al and 1 Sc": 4}}, "known_errors": ["Against 9 binding energies of H, O and small molecules on Ru, Rh and Ir, derived from measurements, the mean absolute error was 0.33 eV (29% of the mean size) in rev-vdW-DF2, 0.49 (43%) in r²SCAN+rVV10, 0.33 (29%) in optB88-vdW and 0.29 (25%) in RPBE. In rev-vdW-DF2, all of them were too strong. RPBE's error is mostly that of NH₃ and two alkanes, which it binds too weakly or not at all. In rev-vdW-DF2, 7 differences between them of over 0.2 eV (0.61 on average) were 25% off, and 100% had the right sign. So rev-vdW-DF2 missed our pass mark (0.2 eV and 25%, with differences under 50% off and 85% right in sign). Trends between faces are barely tested. No measured case had a halogen, a precursor or a large ligand, or was on Mo or a compound.", "In all 26 whole reactions that were checked against tabulated enthalpies (of metal halides, carbonyls and RuO₄), all four methods put the way from the gaseous precursor to the film too far uphill, by a mean 1.6 to 1.9 eV a molecule (47% to 57% of the mean size). Their spread doesn't show this error, and how it's shared among the steps is unknown.", "That check is of clean faces. Among spectators only two values were checked, water's binding among O on Ru and CO's barrier to burning among O on Rh (with 0.44 of a layer, against the measured 0.5), and the mean absolute error was 0.18 eV (20% of the mean size) in rev-vdW-DF2, 0.33 (37%) in r²SCAN+rVV10, 0.18 (21%) in optB88-vdW and 0.27 (30%) in RPBE. These are too few for a pass.", "A lower arrangement may exist. A fragment that is no step's reactant has seldom had such a start.", "Of 161 random states and tops on covered faces, a search twice as long from another seed found one lower by over 0.1 eV for 29 (18%), by 1.12 eV at most, and only a higher one for 25. It found one for 1 of the 2 that had none.", "In 14 random cases with no spin in the narrower cells, VASP's r²SCAN+rVV10 gave the saddles' heights over their two ends within 0.008 eV of this program's on average (1.0% of their mean size), and 0.04 eV at worst."], "search": "The learned potential PET-MAD relaxed 56 starts, and then 32 changes to the lowest. The starts brought the free molecule down onto the layer or into a hole in it, or took its poses from the clean face, so a lower form may lie behind a barrier. One more lay on top of the layer, with its bonds held until DFT took over. Some were set aside, as it broke up (5 starts). Another learned potential relaxed the lowest again. DFT relaxed 7 of the proposed structures. The given state is from one that was taken from the path of a step.", "reaction": "AlH3(N(CH3)3)(g) → AlH3(N(CH3)3)*", "its_energy_eV": {"covered": {"rev-vdW-DF2": -0.52, "r²SCAN+rVV10": -0.6, "optB88-vdW": -0.57, "RPBE": 1.05, "range": "1.65 eV, 241% of their mean size (0.08 eV without RPBE)", "signs": "differ, but only by RPBE's"}, "clean": {"rev-vdW-DF2": -1.5, "r²SCAN+rVV10": -1.63, "optB88-vdW": -1.5, "RPBE": -0.69}}, "rise_from_the_clean_face_eV": {"rev-vdW-DF2": 0.98, "r²SCAN+rVV10": 1.03, "optB88-vdW": 0.93, "RPBE": 1.75, "range": "0.82 eV, 70% of their mean size (0.10 eV without RPBE)", "signs": "agree"}, "entrance": "PET-MAD pressed the molecule through the layer onto the slab and lifted it off in several ways, and DFT relaxed only the highest point of the lowest one or two, with the height of its centre held and springs that keep its bonds from stretching far, which can raise it. A point whose layer then moved by over 0.8 Å is passed over, so the easiest way in may be lower. It lay 5.2 Å from the slab, and at -0.21 eV against the free molecule in rev-vdW-DF2. So no clear barrier over the gas was seen, but the potential may hide one further in.", "in_rev-vdW-DF2": {"bonded": "Al to 2 Al and 1 Sc; H to 1 Sc; H to 1 Al", "bonded_on_the_clean_face": "Al to 2 Al and 1 Sc; H to 1 Sc; H to 1 Al", "bonds_to_the_slab_Å": {"Al1–Al(s)": [2.71, 3.03], "Al1–Sc(s)": [2.89], "H16–Sc(s)": [2.02], "H17–Al(s)": [1.86]}, "own_bonds_Å": {"Al1–N6": 2.14, "C2–N6": 1.48, "N6–C7": 1.48, "N6–C11": 1.48, "Al1–H15": 1.6, "Al1–H16": 1.69, "Al1–H17": 1.75}, "bader_charge_e": -0.41, "bader_charges_e": {"Al1": 1.96, "C2": 0.29, "N6": -1.09, "C7": 0.3, "C11": 0.29}, "work_function_eV": {"the_layer_alone": 3.24, "with_it": 2.69}, "wavenumbers_cm-1": "60 74 85 96 134 150 229 240 258 274 289 297 404 412 432 468 504 621 712 811 991 998 1022 1037 1077 1083 1109 1177 1204 1235 1238 1384 1387 1419 1424 1428 1433 1447 1448 1458 1462 1824 2900 2910 2917 2999 2999 3002 3042 3044 3050", "to_the_nearest_spectators_Å": ["H13–H(l) 2.05", "H12–H(l) 2.32", "Al1–H(l) 2.83"], "structure_Å": "Al1 0.00 0.00 1.97; C2 -0.29 -1.81 4.27; H3 0.76 -1.52 4.43; H4 -0.32 -2.64 3.55; H5 -0.73 -2.14 5.23; N6 -1.04 -0.66 3.72; C7 -1.05 0.44 4.71; H8 -1.58 0.12 5.63; H9 -0.02 0.73 4.95; H10 -1.56 1.31 4.27; C11 -2.43 -1.06 3.42; H12 -2.97 -0.17 3.09; H13 -2.43 -1.80 2.61; H14 -2.92 -1.48 4.32; H15 1.07 0.78 2.89; H16 0.32 -1.60 1.56; H17 -1.32 1.08 1.59; Sc(s) 0.31 -1.53 -0.46; Al(s) 1.72 0.94 -0.33; Al(s) -1.17 1.00 -0.26; H(l) -2.39 -3.79 2.11; H(l) -3.69 1.71 1.93; H(l) 2.82 -0.22 1.80"}, "doubts": ["Some of these results are doubtful; see the notes after them."], "notes_on_the_results": {"doubts": ["In rev-vdW-DF2 1 of 7 starts of AlH3(N(CH3)3)* didn't stay as they were. The lowest of those became AlH2(N(CH3)3)* + H*, 0.09 eV above the given state, which may be short-lived.", "In rev-vdW-DF2 2 of 5 starts of AlH3(N(CH3)3)* on the clean face didn't stay as they were. The lowest of those became AlH2(N(CH3)3)* + H*, 0.21 eV below the given state, which may be short-lived.", "On PET-MAD 14 of 112 starts of AlH3(N(CH3)3)* on the clean face broke up, so it may split as it lands. Its state is only the lowest that stayed whole."]}, "run_times": ["a search for a fragment's layers with the learned potential PET-MAD (172 atoms): 4,775 s on 16 vCPUs (AMD EPYC).", "anneals by molecular dynamics, and relaxations with a learned potential, and not DFT (100 atoms): 102 s on one shared H100.", "relaxations with a learned potential, and not DFT, 2 runs (100 to 117 atoms): 1 s each on one shared H100.", "rev-vdW-DF2 relaxation of a slab in our DFT code, 12 runs (100 to 117 atoms): 82 to 507 s each on 16 vCPUs (AMD EPYC, Intel Xeon).", "rev-vdW-DF2 single point on a slab in our DFT code, with a search for lower electronic states, 5 runs (100 to 117 atoms): 19 to 579 s each on 16 vCPUs (AMD EPYC, Intel Xeon).", "a search for a fragment's poses with the learned potential PET-MAD (81 atoms): 1,122 s on 16 vCPUs (AMD EPYC).", "a search for a fragment's poses among spectators with the learned potential PET-MAD (117 atoms): 1,295 s on 16 vCPUs (AMD EPYC).", "r²SCAN+rVV10 single point on a slab in our DFT code, with a search for lower electronic states, 3 runs (100 to 117 atoms): 138 to 170 s each on 16 vCPUs (AMD EPYC, Intel Xeon).", "optB88-vdW single point on a slab in our DFT code, with a search for lower electronic states, 3 runs (100 to 117 atoms): 31 to 73 s each on 16 vCPUs (AMD EPYC, Intel Xeon).", "RPBE single point on a slab in our DFT code, with a search for lower electronic states, 3 runs (100 to 117 atoms): 30 to 81 s each on 16 vCPUs (AMD EPYC, Intel Xeon).", "rev-vdW-DF2 force constants of an adsorbate by finite differences in our DFT code, 3 runs (117 atoms): 346 to 452 s each on 16 vCPUs (AMD EPYC).", "rev-vdW-DF2 relaxation with a molecule's height held in our DFT code, with the learned potential PET-MAD choosing the steps, 2 runs (117 atoms): 129 to 165 s each on 16 vCPUs (AMD EPYC, Intel Xeon)."]}